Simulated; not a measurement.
{"material": "In on Ga₂AsP(110)", "family": "semiconductors under one contact", "design": {"semiconductor": "Ga2AsP", "face": "(110)", "contact": "In"}, "name": "In on Ga₂AsP(110)", "semiconductor": "Ga2AsP", "semiconductor_face": "(110)", "contact": "In", "contact_structure": "body-centred tetragonal", "contact_space_group": "I4/mmm", "spin": "none, so any magnetic order is left out", "terminating_element": null, "segregated_element": null, "method": "Periodic cells of alternating semiconductor and contact, each with two interfaces and its own orientation of the contact, which takes the strain. The learned potential PET-MAD chose each cell's endings and arrangement. Our DFT code then relaxed all but the semiconductor's middle in r²SCAN (PAW, 480 eV). A barrier joins r²SCAN's Fermi level to the bulk's HSE06 band edges through the electrostatic potential in that middle, with spin–orbit coupling in the valence edge. It and the interface energy are means of the cell's two interfaces. The interface energy is against the bulk semiconductor and the strained contact, whose strain energy is the learned potential's, at the chemical potentials given, which are in the middle of any range that is left free, and against the pure element for any added atoms. That with no reservoir has each cell at the potentials that favour it least, of those that the two crystals allow with the difference between the two mixed elements held as given. A relaxation has settled once its forces are under 0.12 eV/Å and the next step promises under 0.03 eV, or once they are under 0.35 eV/Å and two steps have gained under 0.03 eV.", "check_against_measurements": {"summary": "The calculated electron barriers were compared with 84 published values, for cleanly laid metals and a few silicides on 16 semiconductors, and their difference between two semiconductors under one contact was 0.42 eV off (root mean square), or 0.38 eV without two partly finished cases. Diamond, SiC, GaN and ZnO were then set aside, as their barriers had been 0.6 to 1.2 eV off in separate checks of changing the contact, and on the other eleven it was 0.30 eV off, against 0.58 eV for predicting none, with barriers that were 0.16 eV too low on average, and nearly 0.4 eV on ZnS, ZnTe and CdTe. The difference between two contacts on one III–V crystal was worse than predicting none, and so was that between two nitrides or other such compounds on Si or Ge. On Ge, counting a later comparison, six of the seven contacts that were calculated under 0.35 eV measure 0.49 to 0.60. The ordered alloys, InAs, GaSb, AlSb, AlP, BP, BAs, BeTe, CdSe, the polar faces of CdS, compound contacts on any of these but Si and Ge, hole barriers, interface energies and the effect of changing the face are unchecked.", "properties": {"electron barrier": {"bar": "missed, with an error in a change of 0.42 eV, against a bar of 0.40 and 1.50 for predicting no change, once two partly finished cases are counted", "least_change_taken_as_resolved": "0.45 eV"}}, "failed": {"a barrier's change between two contacts on one III–V crystal": "an error in a change of 0.22 eV, against a bar of 0.40 and 0.17 for predicting no change", "a barrier's change between two nitrides or other such compounds on Si or Ge": "an error in a change of 0.36 eV, against a bar of 0.40 and 0.26 for predicting no change"}}, "notes": ["arsenic's chemical potential is against its layers as r²SCAN relaxed them, which lie much further apart than in grey arsenic", "every interface is clean and at 0 K; the search lets the outer 3 to 4 Å of each crystal mix, which for a reactive metal can take up most or all of the contact, as that may be only 11 Å thick", "the search is short and can miss the lowest arrangement, and the barriers have no image lowering or band bending", "the k-mesh is shifted to leave out the zone's centre, so states at a band's very edge aren't sampled; a negative barrier means that the Fermi level lies in the band, and its size is rough", "VASP supplied the band edges' small steps from the k-mesh to the true extrema, and the spin–orbit shift", "the two mixed elements' chemical potentials differ as the energies of formation of GaAs and GaP do, or as nearly as the contact allows", "Ga₂AsP is an ordered crystal, which stands for the alloy with equal parts"], "caution": "Some of these results are doubtful; see the notes after them.", "electron_barrier_eV": 1.33, "hole_barrier_eV": 0.48, "hse06_band_gap_eV": 1.81, "interface_energy_J_per_m2": 0.32, "interface_energy_with_no_reservoir_J_per_m2": 0.55, "values_are": "means over the cells", "cells_without_a_result": 0, "barrier_standard_error_eV": 0.07, "barrier_standard_error_is": "from the 0.14 eV by which such a contact's cells usually scatter", "chemical_potentials_against_the_elements_eV": {"Ga": -0.44, "As": -0.44, "P": -0.59, "In": 0.0}, "cells": [{"contact_face": "(001)", "contact_strains_percent": [5.0, -1.0], "area_angstrom2": 65.6, "formula": "As21Ga35In36P18", "electron_barrier_eV": 1.34, "hole_barrier_eV": 0.47, "interface_energy_J_per_m2": 0.31, "k_mesh": [4, 4, 1], "largest_force_eV_per_angstrom": 0.067, "relaxation_settled": true, "thickest_mixed_layer_angstrom": 0.1, "contact_atoms": 36, "contact_atoms_over_3.6_angstrom_from_the_semiconductors": 24, "structure_from_the_learned_potential": {"lattice_angstrom": [[3.93, 5.561, 0.0], [-7.861, 5.561, 0.0], [0.668, -1.094, 39.493]], "species": ["In", "In", "In", "In", "In", "In", "In", "In", "In", "In", "In", "In", "As", "As", "As", "Ga", "P", "P", "P", "Ga", "Ga", "Ga", "Ga", "Ga", "Ga", "As", "As", "As", "Ga", "P", "Ga", "P", "Ga", "P", "As", "Ga", "As", "Ga", "As", "Ga", "Ga", "P", "Ga", "P", "Ga", "P", "As", "Ga", "As", "Ga", "As", "Ga", "Ga", "P", "Ga", "P", "Ga", "P", "As", "Ga", "As", "Ga", "As", "Ga", "Ga", "P", "Ga", "P", "Ga", "P", "As", "As", "As", "Ga", "Ga", "Ga", "Ga", "Ga", "P", "Ga", "P", "P", "Ga", "As", "As", "As", "In", "In", "In", "In", "In", "In", "In", "In", "In", "In", "In", "In", "In", "In", "In", "In", "In", "In", "In", "In", "In", "In", "In", "In"], "cartesian_positions_angstrom": [[3.478, 7.4, -16.356], [-4.054, 7.812, -16.292], [-1.513, 4.803, -15.794], [-3.578, 2.663, -16.071], [-2.08, 10.14, -16.063], [1.637, 4.331, -16.141], [-1.881, 7.288, -14.178], [1.012, 6.115, -13.872], [-4.645, 6.099, -13.83], [0.22, 0.672, -13.752], [-1.937, 2.669, -12.066], [-5.945, 8.176, -11.975], [0.02, 4.427, -12.02], [-3.975, 4.34, -11.924], [-3.905, 9.842, -11.912], [-1.948, 8.433, -11.73], [-1.951, 6.995, -9.843], [1.988, 6.963, -9.797], [-5.908, 6.913, -9.754], [0.021, 5.63, -9.882], [-3.917, 5.629, -9.846], [-3.943, 11.139, -9.82], [-1.952, 2.738, -7.845], [-1.951, 8.306, -7.856], [-5.906, 8.287, -7.836], [0.004, 4.183, -7.902], [-3.91, 4.177, -7.884], [-3.937, 9.708, -7.858], [-3.927, 5.605, -5.907], [-1.962, 6.951, -5.898], [0.001, 0.038, -5.902], [-5.899, 6.943, -5.882], [0.001, 5.603, -5.913], [1.97, 6.946, -5.89], [-3.93, 4.171, -3.931], [-1.965, 8.293, -3.931], [-3.93, 9.732, -3.931], [-5.896, 8.293, -3.931], [0.0, 4.171, -3.931], [-1.965, 2.732, -3.931], [-3.93, 5.61, -1.965], [-1.965, 6.951, -1.965], [0.0, 0.049, -1.965], [-5.896, 6.951, -1.965], [0.0, 5.61, -1.965], [1.965, 6.951, -1.965], [-3.93, 4.171, 0.0], [-1.965, 8.293, 0.0], [-3.93, 9.732, 0.0], [-5.896, 8.293, 0.0], [0.0, 4.171, 0.0], [-1.965, 2.732, 0.0], [-3.93, 5.61, 1.965], [-1.965, 6.951, 1.965], [0.0, 0.049, 1.965], [-5.896, 6.951, 1.965], [0.0, 5.61, 1.965], [1.965, 6.951, 1.965], [-3.93, 4.171, 3.931], [-1.965, 8.293, 3.931], [-3.93, 9.732, 3.931], [-5.896, 8.293, 3.931], [0.0, 4.171, 3.931], [-1.965, 2.732, 3.931], [-3.935, 5.598, 5.918], [-1.968, 6.945, 5.89], [-0.002, 0.041, 5.91], [-5.897, 6.948, 5.894], [-0.006, 5.598, 5.901], [1.956, 6.94, 5.878], [-0.016, 4.143, 7.852], [-3.923, 9.736, 7.888], [-3.938, 4.179, 7.907], [-5.892, 8.3, 7.853], [-1.985, 2.723, 7.831], [-1.966, 8.295, 7.849], [-0.03, 5.58, 9.807], [-3.936, 11.181, 9.855], [1.936, 6.909, 9.744], [-3.924, 5.622, 9.891], [-1.961, 6.961, 9.803], [-5.898, 6.984, 9.838], [-5.902, 8.437, 11.71], [0.003, 4.28, 11.882], [-3.988, 9.894, 11.94], [-3.932, 4.412, 12.027], [-2.035, 2.613, 11.963], [-1.953, 8.209, 12.089], [0.122, 6.176, 13.783], [3.156, 6.158, 13.771], [-2.988, 6.09, 13.912], [-5.834, 7.318, 14.182], [1.794, 4.404, 15.833], [-2.197, 4.322, 16.138], [-3.462, 8.29, 16.067], [-5.42, 5.008, 16.042], [-0.273, 2.023, 16.361], [-0.352, 7.532, 16.39], [1.702, 7.694, 18.864], [-4.123, 10.666, 18.274], [-0.854, 9.616, 18.887], [0.121, 4.902, 18.273], [-5.677, 7.583, 18.282], [-2.66, 6.475, 18.466], [-0.896, 6.68, 20.982], [2.091, 5.408, 21.003], [-3.266, 9.058, 20.88], [-2.931, 4.19, 21.352], [0.097, 3.044, 20.726], [-5.45, 6.309, 21.002]]}, "structure_relaxed_in_r2scan": {"lattice_angstrom": [[3.93, 5.561, 0.0], [-7.861, 5.561, 0.0], [0.828, -1.195, 39.466]], "species": ["In", "In", "In", "In", "In", "In", "In", "In", "In", "In", "In", "In", "As", "As", "As", "Ga", "P", "P", "P", "Ga", "Ga", "Ga", "Ga", "Ga", "Ga", "As", "As", "As", "Ga", "P", "Ga", "P", "Ga", "P", "As", "Ga", "As", "Ga", "As", "Ga", "Ga", "P", "Ga", "P", "Ga", "P", "As", "Ga", "As", "Ga", "As", "Ga", "Ga", "P", "Ga", "P", "Ga", "P", "As", "Ga", "As", "Ga", "As", "Ga", "Ga", "P", "Ga", "P", "Ga", "P", "As", "As", "As", "Ga", "Ga", "Ga", "Ga", "Ga", "P", "Ga", "P", "P", "Ga", "As", "As", "As", "In", "In", "In", "In", "In", "In", "In", "In", "In", "In", "In", "In", "In", "In", "In", "In", "In", "In", "In", "In", "In", "In", "In", "In"], "cartesian_positions_angstrom": [[3.533, 7.542, -16.298], [-4.116, 7.826, -16.168], [-1.513, 4.97, -16.068], [-3.528, 2.709, -16.03], [-2.149, 10.121, -16.02], [1.647, 4.473, -16.243], [-1.84, 7.21, -14.145], [1.073, 6.112, -13.88], [-4.646, 6.077, -13.763], [0.201, 0.603, -13.733], [-1.936, 2.658, -12.058], [-5.949, 8.152, -11.98], [0.02, 4.422, -12.056], [-3.981, 4.304, -11.883], [-3.917, 9.813, -11.862], [-1.964, 8.404, -11.709], [-1.957, 6.962, -9.824], [1.985, 6.952, -9.784], [-5.91, 6.903, -9.73], [0.026, 5.619, -9.898], [-3.926, 5.617, -9.819], [-3.944, 11.142, -9.793], [-1.953, 2.733, -7.843], [-1.954, 8.29, -7.851], [-5.91, 8.288, -7.83], [0.001, 4.182, -7.907], [-3.916, 4.164, -7.866], [-3.935, 9.7, -7.847], [-3.929, 5.606, -5.9], [-1.959, 6.946, -5.892], [-0.0, 0.039, -5.896], [-5.9, 6.945, -5.879], [0.003, 5.6, -5.914], [1.97, 6.948, -5.889], [-3.93, 4.171, -3.931], [-1.965, 8.293, -3.931], [-3.93, 9.732, -3.931], [-5.896, 8.293, -3.931], [0.0, 4.171, -3.931], [-1.965, 2.732, -3.931], [-3.93, 5.61, -1.965], [-1.965, 6.951, -1.965], [0.0, 0.049, -1.965], [-5.896, 6.951, -1.965], [0.0, 5.61, -1.965], [1.965, 6.951, -1.965], [-3.93, 4.171, 0.0], [-1.965, 8.293, 0.0], [-3.93, 9.732, 0.0], [-5.896, 8.293, 0.0], [0.0, 4.171, 0.0], [-1.965, 2.732, 0.0], [-3.93, 5.61, 1.965], [-1.965, 6.951, 1.965], [0.0, 0.049, 1.965], [-5.896, 6.951, 1.965], [0.0, 5.61, 1.965], [1.965, 6.951, 1.965], [-3.93, 4.171, 3.931], [-1.965, 8.293, 3.931], [-3.93, 9.732, 3.931], [-5.896, 8.293, 3.931], [0.0, 4.171, 3.931], [-1.965, 2.732, 3.931], [-3.934, 5.605, 5.915], [-1.968, 6.957, 5.896], [-0.006, 0.05, 5.902], [-5.896, 6.953, 5.894], [-0.009, 5.608, 5.892], [1.954, 6.95, 5.878], [-0.022, 4.152, 7.84], [-3.932, 9.742, 7.877], [-3.945, 4.192, 7.912], [-5.901, 8.305, 7.846], [-1.994, 2.735, 7.826], [-1.972, 8.308, 7.852], [-0.043, 5.596, 9.785], [-3.952, 11.192, 9.84], [1.922, 6.915, 9.725], [-3.935, 5.643, 9.897], [-1.974, 6.97, 9.795], [-5.915, 6.982, 9.819], [-5.927, 8.446, 11.68], [-0.022, 4.288, 11.851], [-4.002, 9.892, 11.922], [-3.951, 4.445, 12.053], [-2.055, 2.638, 11.949], [-1.965, 8.212, 12.092], [0.063, 6.235, 13.725], [3.094, 6.164, 13.731], [-3.032, 6.122, 13.958], [-5.903, 7.317, 14.154], [1.651, 4.369, 15.735], [-2.122, 4.367, 16.211], [-3.407, 8.28, 16.08], [-5.403, 5.07, 16.004], [-0.277, 1.898, 16.383], [-0.288, 7.656, 16.369], [1.575, 7.831, 18.877], [-4.297, 10.513, 18.201], [-1.035, 9.739, 18.844], [0.238, 4.993, 18.298], [-5.599, 7.501, 18.199], [-2.491, 6.557, 18.573], [-0.739, 6.327, 21.111], [2.327, 5.467, 20.954], [-3.182, 8.797, 20.83], [-3.056, 4.075, 21.368], [0.153, 2.896, 20.514], [-5.326, 6.318, 21.01]]}}, {"contact_face": "(110)", "contact_strains_percent": [0.4, -5.1], "area_angstrom2": 87.4, "formula": "As28Ga47In48P24", "electron_barrier_eV": 1.31, "hole_barrier_eV": 0.5, "interface_energy_J_per_m2": 0.3, "k_mesh": [4, 2, 1], "largest_force_eV_per_angstrom": 0.038, "relaxation_settled": true, "thickest_mixed_layer_angstrom": 0.1, "contact_atoms": 48, "contact_atoms_over_3.6_angstrom_from_the_semiconductors": 32, "structure_from_the_learned_potential": {"lattice_angstrom": [[3.93, 5.561, 0.0], [-11.791, 5.561, 0.0], [3.755, 1.185, 39.465]], "species": ["In", "In", "In", "In", "In", "In", "In", "In", "In", "In", "In", "In", "In", "In", "In", "In", "As", "As", "As", "As", "Ga", "Ga", "P", "P", "Ga", "P", "P", "Ga", "Ga", "Ga", "Ga", "Ga", "Ga", "Ga", "As", "As", "As", "As", "Ga", "P", "Ga", "P", "Ga", "P", "Ga", "P", "As", "Ga", "As", "Ga", "As", "Ga", "As", "Ga", "Ga", "P", "Ga", "P", "Ga", "P", "Ga", "P", "As", "Ga", "As", "Ga", "As", "Ga", "As", "Ga", "Ga", "P", "Ga", "P", "Ga", "P", "Ga", "P", "As", "Ga", "As", "Ga", "As", "Ga", "As", "Ga", "Ga", "P", "Ga", "P", "Ga", "P", "Ga", "P", "As", "As", "As", "As", "Ga", "Ga", "Ga", "Ga", "Ga", "Ga", "P", "Ga", "P", "Ga", "P", "P", "Ga", "As", "As", "As", "As", "In", "In", "In", "In", "In", "In", "In", "In", "In", "In", "In", "In", "In", "In", "In", "In", "In", "In", "In", "In", "In", "In", "In", "In", "In", "In", "In", "In", "In", "In", "In", "In"], "cartesian_positions_angstrom": [[-3.646, 8.168, -16.421], [-0.625, 1.942, -16.284], [-8.172, 7.712, -16.344], [-5.945, 5.184, -16.539], [-1.5, 5.022, -16.367], [-3.664, 2.545, -16.27], [1.52, 4.254, -16.055], [-6.122, 10.009, -15.85], [-1.852, 7.264, -14.196], [-5.783, 7.377, -14.218], [-3.871, 5.042, -14.406], [1.018, 6.133, -13.883], [-8.498, 6.109, -13.786], [0.265, 0.672, -13.745], [-1.92, 2.604, -11.993], [-9.862, 8.18, -11.953], [0.006, 4.405, -12.041], [-7.818, 9.845, -11.893], [-7.857, 4.301, -11.865], [-3.968, 4.258, -11.876], [-1.978, 8.395, -11.773], [-5.87, 8.421, -11.717], [-1.948, 6.994, -9.858], [-5.899, 6.991, -9.83], [0.018, 5.601, -9.902], [-1.933, 1.348, -9.757], [-9.84, 6.912, -9.731], [-3.917, 5.672, -9.88], [-7.863, 5.627, -9.813], [-7.857, 11.115, -9.795], [-1.96, 2.738, -7.848], [-1.946, 8.307, -7.864], [-5.88, 8.3, -7.839], [-9.842, 8.289, -7.823], [-0.007, 4.181, -7.902], [-3.918, 4.195, -7.914], [-7.841, 4.172, -7.862], [-7.862, 9.696, -7.836], [-7.856, 5.607, -5.895], [-5.886, 6.943, -5.89], [-3.922, 5.6, -5.911], [-1.958, 6.952, -5.904], [-0.004, 0.044, -5.894], [-9.83, 6.94, -5.873], [0.001, 5.601, -5.913], [-1.968, 1.39, -5.888], [-7.861, 4.171, -3.931], [-5.896, 8.293, -3.931], [-3.93, 4.171, -3.931], [-1.965, 8.293, -3.931], [-7.861, 9.732, -3.931], [-9.826, 8.293, -3.931], [0.0, 4.171, -3.931], [-1.965, 2.732, -3.931], [-7.861, 5.61, -1.965], [-5.896, 6.951, -1.965], [-3.93, 5.61, -1.965], [-1.965, 6.951, -1.965], [0.0, 0.049, -1.965], [-9.826, 6.951, -1.965], [0.0, 5.61, -1.965], [-1.965, 1.39, -1.965], [-7.861, 4.171, 0.0], [-5.896, 8.293, 0.0], [-3.93, 4.171, 0.0], [-1.965, 8.293, 0.0], [-7.861, 9.732, 0.0], [-9.826, 8.293, 0.0], [0.0, 4.171, 0.0], [-1.965, 2.732, 0.0], [-7.861, 5.61, 1.965], [-5.896, 6.951, 1.965], [-3.93, 5.61, 1.965], [-1.965, 6.951, 1.965], [0.0, 0.049, 1.965], [-9.826, 6.951, 1.965], [0.0, 5.61, 1.965], [-1.965, 1.39, 1.965], [-7.861, 4.171, 3.931], [-5.896, 8.293, 3.931], [-3.93, 4.171, 3.931], [-1.965, 8.293, 3.931], [-7.861, 9.732, 3.931], [-9.826, 8.293, 3.931], [0.0, 4.171, 3.931], [-1.965, 2.732, 3.931], [-7.857, 5.594, 5.919], [-5.896, 6.944, 5.882], [-3.938, 5.592, 5.921], [-1.978, 6.946, 5.887], [-0.002, 0.044, 5.9], [-9.823, 6.94, 5.875], [-0.014, 5.601, 5.904], [-1.976, 1.376, 5.877], [-0.024, 4.146, 7.861], [-7.858, 9.731, 7.865], [-3.94, 4.16, 7.91], [-7.863, 4.174, 7.915], [-1.988, 2.712, 7.837], [-9.83, 8.306, 7.812], [-1.974, 8.287, 7.849], [-5.893, 8.295, 7.835], [-0.018, 5.551, 9.85], [-7.88, 11.192, 9.818], [-2.009, 1.361, 9.771], [-3.94, 5.604, 9.887], [-1.965, 6.928, 9.786], [-7.86, 5.641, 9.879], [-9.838, 6.977, 9.766], [-5.886, 6.966, 9.781], [-9.828, 8.364, 11.681], [0.026, 4.229, 11.94], [-7.935, 9.878, 11.882], [-3.931, 4.47, 12.094], [-7.898, 4.551, 12.092], [-2.037, 2.574, 12.047], [-1.998, 8.25, 12.007], [-5.874, 8.255, 12.035], [0.406, 6.096, 13.852], [-0.53, 0.557, 13.818], [-5.924, 5.901, 13.684], [-2.675, 6.233, 13.96], [-9.271, 6.598, 13.64], [-6.266, 4.325, 16.108], [-7.493, 7.971, 15.649], [2.039, 4.497, 16.021], [-9.438, 4.69, 15.824], [-2.239, 4.207, 16.068], [-4.289, 7.382, 16.182], [0.094, 2.195, 16.181], [-0.395, 7.527, 16.349], [-1.922, 1.727, 18.453], [-4.239, 4.389, 18.572], [-6.389, 6.754, 18.352], [-9.371, 7.516, 18.252], [-0.145, 4.958, 18.184], [-2.489, 6.992, 18.689], [-4.39, 9.762, 18.725], [-7.54, 10.59, 18.121], [0.394, 1.383, 20.748], [-1.691, 3.966, 20.68], [-4.677, 6.503, 21.058], [-6.678, 9.012, 20.734], [1.962, 4.244, 20.35], [0.137, 6.912, 20.912], [-6.146, 3.547, 20.918], [-8.236, 6.229, 21.225]]}, "structure_relaxed_in_r2scan": {"lattice_angstrom": [[3.93, 5.561, 0.0], [-11.791, 5.561, 0.0], [3.884, 1.626, 39.377]], "species": ["In", "In", "In", "In", "In", "In", "In", "In", "In", "In", "In", "In", "In", "In", "In", "In", "As", "As", "As", "As", "Ga", "Ga", "P", "P", "Ga", "P", "P", "Ga", "Ga", "Ga", "Ga", "Ga", "Ga", "Ga", "As", "As", "As", "As", "Ga", "P", "Ga", "P", "Ga", "P", "Ga", "P", "As", "Ga", "As", "Ga", "As", "Ga", "As", "Ga", "Ga", "P", "Ga", "P", "Ga", "P", "Ga", "P", "As", "Ga", "As", "Ga", "As", "Ga", "As", "Ga", "Ga", "P", "Ga", "P", "Ga", "P", "Ga", "P", "As", "Ga", "As", "Ga", "As", "Ga", "As", "Ga", "Ga", "P", "Ga", "P", "Ga", "P", "Ga", "P", "As", "As", "As", "As", "Ga", "Ga", "Ga", "Ga", "Ga", "Ga", "P", "Ga", "P", "Ga", "P", "P", "Ga", "As", "As", "As", "As", "In", "In", "In", "In", "In", "In", "In", "In", "In", "In", "In", "In", "In", "In", "In", "In", "In", "In", "In", "In", "In", "In", "In", "In", "In", "In", "In", "In", "In", "In", "In", "In"], "cartesian_positions_angstrom": [[-3.737, 8.082, -16.449], [-0.743, 1.869, -16.214], [-8.27, 7.547, -16.369], [-6.083, 5.094, -16.336], [-1.452, 4.976, -16.214], [-3.682, 2.609, -16.251], [1.554, 4.178, -15.998], [-6.229, 10.016, -15.888], [-1.88, 7.371, -14.25], [-5.804, 7.435, -14.241], [-3.862, 5.082, -14.356], [0.944, 6.154, -13.88], [-8.431, 6.041, -13.766], [0.304, 0.692, -13.716], [-1.928, 2.59, -12.001], [-9.83, 8.178, -11.976], [0.014, 4.386, -12.04], [-7.801, 9.857, -11.878], [-7.836, 4.283, -11.821], [-3.948, 4.272, -11.847], [-1.952, 8.391, -11.78], [-5.856, 8.414, -11.729], [-1.931, 6.998, -9.848], [-5.889, 7.003, -9.819], [0.024, 5.598, -9.896], [-1.939, 1.35, -9.743], [-9.833, 6.92, -9.725], [-3.904, 5.695, -9.859], [-7.85, 5.646, -9.793], [-7.853, 11.136, -9.783], [-1.958, 2.743, -7.845], [-1.934, 8.308, -7.862], [-5.873, 8.306, -7.835], [-9.835, 8.297, -7.822], [-0.001, 4.182, -7.895], [-3.91, 4.204, -7.906], [-7.83, 4.175, -7.858], [-7.854, 9.703, -7.834], [-7.851, 5.613, -5.893], [-5.878, 6.948, -5.888], [-3.914, 5.607, -5.907], [-1.95, 6.958, -5.9], [-0.0, 0.049, -5.893], [-9.824, 6.947, -5.877], [0.006, 5.605, -5.91], [-1.963, 1.396, -5.889], [-7.861, 4.171, -3.931], [-5.896, 8.293, -3.931], [-3.93, 4.171, -3.931], [-1.965, 8.293, -3.931], [-7.861, 9.732, -3.931], [-9.826, 8.293, -3.931], [0.0, 4.171, -3.931], [-1.965, 2.732, -3.931], [-7.861, 5.61, -1.965], [-5.896, 6.951, -1.965], [-3.93, 5.61, -1.965], [-1.965, 6.951, -1.965], [0.0, 0.049, -1.965], [-9.826, 6.951, -1.965], [0.0, 5.61, -1.965], [-1.965, 1.39, -1.965], [-7.861, 4.171, 0.0], [-5.896, 8.293, 0.0], [-3.93, 4.171, 0.0], [-1.965, 8.293, 0.0], [-7.861, 9.732, 0.0], [-9.826, 8.293, 0.0], [0.0, 4.171, 0.0], [-1.965, 2.732, 0.0], [-7.861, 5.61, 1.965], [-5.896, 6.951, 1.965], [-3.93, 5.61, 1.965], [-1.965, 6.951, 1.965], [0.0, 0.049, 1.965], [-9.826, 6.951, 1.965], [0.0, 5.61, 1.965], [-1.965, 1.39, 1.965], [-7.861, 4.171, 3.931], [-5.896, 8.293, 3.931], [-3.93, 4.171, 3.931], [-1.965, 8.293, 3.931], [-7.861, 9.732, 3.931], [-9.826, 8.293, 3.931], [0.0, 4.171, 3.931], [-1.965, 2.732, 3.931], [-7.86, 5.596, 5.916], [-5.893, 6.941, 5.886], [-3.932, 5.592, 5.92], [-1.971, 6.948, 5.891], [-0.003, 0.044, 5.896], [-9.825, 6.943, 5.881], [-0.011, 5.6, 5.904], [-1.973, 1.379, 5.886], [-0.023, 4.144, 7.863], [-7.854, 9.72, 7.856], [-3.936, 4.15, 7.903], [-7.862, 4.164, 7.904], [-1.985, 2.705, 7.848], [-9.833, 8.302, 7.817], [-1.971, 8.278, 7.854], [-5.889, 8.283, 7.837], [-0.009, 5.554, 9.846], [-7.875, 11.18, 9.802], [-1.998, 1.351, 9.781], [-3.925, 5.572, 9.895], [-1.965, 6.917, 9.788], [-7.868, 5.625, 9.87], [-9.84, 6.965, 9.763], [-5.88, 6.923, 9.765], [-9.823, 8.332, 11.693], [0.021, 4.193, 11.923], [-7.921, 9.825, 11.843], [-3.904, 4.412, 12.106], [-7.92, 4.534, 12.082], [-2.015, 2.498, 12.121], [-2.018, 8.242, 12.016], [-5.859, 8.205, 12.014], [0.479, 5.948, 13.903], [-0.448, 0.406, 13.858], [-5.93, 5.852, 13.708], [-2.621, 6.181, 13.921], [-9.278, 6.525, 13.652], [-6.33, 4.277, 16.161], [-7.528, 7.91, 15.636], [2.06, 4.463, 16.123], [-9.439, 4.609, 15.854], [-2.223, 4.224, 16.067], [-4.321, 7.329, 16.083], [0.08, 2.208, 16.162], [-0.368, 7.571, 16.268], [-1.955, 1.882, 18.431], [-4.231, 4.438, 18.491], [-6.423, 6.742, 18.314], [-9.37, 7.557, 18.24], [-0.229, 5.126, 18.16], [-2.578, 7.138, 18.571], [-4.456, 9.753, 18.749], [-7.539, 10.714, 18.121], [0.412, 1.468, 20.715], [-1.667, 4.046, 20.675], [-4.652, 6.571, 20.914], [-6.702, 9.168, 20.764], [1.931, 4.35, 20.251], [0.204, 6.964, 20.971], [-6.096, 3.542, 20.877], [-8.222, 6.399, 21.087]]}}, {"contact_face": "(112)", "contact_strains_percent": [5.0, 0.4], "area_angstrom2": 65.6, "formula": "As23Ga36In31P18", "electron_barrier_eV": 1.41, "hole_barrier_eV": 0.4, "interface_energy_J_per_m2": 0.32, "k_mesh": [4, 4, 1], "largest_force_eV_per_angstrom": 0.058, "relaxation_settled": true, "thickest_mixed_layer_angstrom": 2.1, "contact_atoms": 31, "contact_atoms_over_3.6_angstrom_from_the_semiconductors": 19, "structure_from_the_learned_potential": {"lattice_angstrom": [[3.93, 5.561, 0.0], [-7.861, 5.561, 0.0], [-1.351, 0.945, 38.809]], "species": ["In", "In", "In", "In", "In", "In", "In", "In", "In", "In", "In", "As", "In", "In", "As", "As", "Ga", "P", "P", "Ga", "Ga", "P", "Ga", "Ga", "Ga", "Ga", "As", "As", "As", "Ga", "P", "Ga", "P", "Ga", "P", "As", "Ga", "As", "Ga", "As", "Ga", "Ga", "P", "Ga", "P", "Ga", "P", "As", "Ga", "As", "Ga", "As", "Ga", "Ga", "P", "Ga", "P", "Ga", "P", "As", "Ga", "As", "Ga", "As", "Ga", "Ga", "P", "Ga", "P", "Ga", "P", "As", "As", "As", "Ga", "Ga", "Ga", "Ga", "Ga", "Ga", "P", "P", "P", "As", "Ga", "Ga", "As", "As", "In", "As", "In", "As", "In", "In", "In", "In", "In", "In", "In", "In", "In", "In", "In", "In", "In", "In", "In", "In"], "cartesian_positions_angstrom": [[-0.369, 6.552, -18.474], [-6.487, 6.892, -18.05], [-4.413, 10.7, -16.238], [-1.728, 4.954, -16.09], [-0.256, 8.033, -15.798], [0.861, 3.425, -15.456], [-2.39, 0.67, -14.058], [-4.158, 7.672, -15.99], [-4.361, 5.064, -14.403], [-6.99, 6.207, -13.854], [-1.692, 6.485, -13.534], [-0.028, 4.627, -12.124], [-1.861, 2.665, -12.014], [-5.983, 8.278, -12.058], [-3.954, 4.252, -11.861], [-3.852, 9.851, -11.98], [-1.969, 8.374, -11.64], [2.025, 6.931, -9.787], [-5.922, 6.95, -9.807], [0.015, 5.66, -9.889], [-3.937, 5.648, -9.846], [-1.968, 6.984, -9.743], [-3.914, 11.101, -9.85], [-1.944, 2.738, -7.856], [-5.9, 8.284, -7.854], [-1.956, 8.306, -7.796], [0.012, 4.184, -7.923], [-3.918, 4.175, -7.886], [-3.929, 9.707, -7.856], [-3.926, 5.601, -5.906], [-1.956, 6.94, -5.868], [-0.001, 0.045, -5.902], [-5.895, 6.947, -5.89], [0.01, 5.595, -5.919], [1.969, 6.955, -5.892], [-3.93, 4.171, -3.931], [-1.965, 8.293, -3.931], [-3.93, 9.732, -3.931], [-5.896, 8.293, -3.931], [0.0, 4.171, -3.931], [-1.965, 2.732, -3.931], [-3.93, 5.61, -1.965], [-1.965, 6.951, -1.965], [0.0, 0.049, -1.965], [-5.896, 6.951, -1.965], [0.0, 5.61, -1.965], [1.965, 6.951, -1.965], [-3.93, 4.171, 0.0], [-1.965, 8.293, 0.0], [-3.93, 9.732, 0.0], [-5.896, 8.293, 0.0], [0.0, 4.171, 0.0], [-1.965, 2.732, 0.0], [-3.93, 5.61, 1.965], [-1.965, 6.951, 1.965], [0.0, 0.049, 1.965], [-5.896, 6.951, 1.965], [0.0, 5.61, 1.965], [1.965, 6.951, 1.965], [-3.93, 4.171, 3.931], [-1.965, 8.293, 3.931], [-3.93, 9.732, 3.931], [-5.896, 8.293, 3.931], [0.0, 4.171, 3.931], [-1.965, 2.732, 3.931], [-3.934, 5.601, 5.9], [-1.972, 6.948, 5.895], [-0.002, 0.04, 5.902], [-5.9, 6.945, 5.869], [-0.004, 5.604, 5.918], [1.967, 6.95, 5.904], [-3.936, 4.143, 7.852], [0.004, 4.189, 7.912], [-3.944, 9.733, 7.876], [-1.959, 2.743, 7.875], [-5.902, 8.302, 7.808], [-1.979, 8.281, 7.867], [-3.961, 5.551, 9.824], [0.018, 5.628, 9.912], [-3.944, 11.223, 9.814], [-5.892, 6.922, 9.704], [1.956, 7.016, 9.884], [-1.992, 6.909, 9.817], [-3.998, 4.184, 11.863], [-1.955, 2.846, 11.852], [-1.991, 8.308, 11.717], [-0.014, 4.282, 11.973], [-3.87, 9.814, 11.782], [-5.892, 8.156, 11.944], [2.081, 7.221, 14.013], [-4.692, 6.138, 13.547], [-2.223, 7.112, 13.87], [-0.062, 5.615, 14.319], [-3.847, 10.949, 14.141], [-5.772, 9.457, 16.071], [-0.877, 3.197, 16.009], [-2.837, 8.593, 15.956], [0.008, 6.572, 17.391], [-5.874, 6.409, 16.308], [-5.453, 9.14, 18.958], [-3.203, 6.32, 17.963], [-4.397, 11.91, 18.099], [-1.431, 9.691, 18.305], [-2.241, 3.476, 18.616], [-3.396, 10.234, 20.874], [1.02, 8.725, 21.463], [-4.932, 6.559, 20.457], [0.268, 5.295, 20.147]]}, "structure_relaxed_in_r2scan": {"lattice_angstrom": [[3.93, 5.561, 0.0], [-7.861, 5.561, 0.0], [-1.493, 0.896, 38.892]], "species": ["In", "In", "In", "In", "In", "In", "In", "In", "In", "In", "In", "As", "In", "In", "As", "As", "Ga", "P", "P", "Ga", "Ga", "P", "Ga", "Ga", "Ga", "Ga", "As", "As", "As", "Ga", "P", "Ga", "P", "Ga", "P", "As", "Ga", "As", "Ga", "As", "Ga", "Ga", "P", "Ga", "P", "Ga", "P", "As", "Ga", "As", "Ga", "As", "Ga", "Ga", "P", "Ga", "P", "Ga", "P", "As", "Ga", "As", "Ga", "As", "Ga", "Ga", "P", "Ga", "P", "Ga", "P", "As", "As", "As", "Ga", "Ga", "Ga", "Ga", "Ga", "Ga", "P", "P", "P", "As", "Ga", "Ga", "As", "As", "In", "As", "In", "As", "In", "In", "In", "In", "In", "In", "In", "In", "In", "In", "In", "In", "In", "In", "In", "In"], "cartesian_positions_angstrom": [[-0.508, 6.467, -18.395], [-6.513, 6.868, -18.27], [-4.17, 10.612, -16.19], [-1.725, 4.736, -16.022], [-0.164, 7.995, -15.806], [0.929, 3.441, -15.55], [-2.337, 0.549, -13.996], [-4.254, 7.562, -16.156], [-4.281, 5.028, -14.409], [-6.932, 6.204, -13.801], [-1.705, 6.502, -13.608], [-0.07, 4.661, -12.114], [-1.891, 2.659, -12.021], [-6.008, 8.299, -12.03], [-3.996, 4.224, -11.85], [-3.876, 9.873, -11.963], [-2.011, 8.344, -11.661], [2.0, 6.946, -9.767], [-5.935, 6.959, -9.783], [-0.006, 5.679, -9.871], [-3.96, 5.648, -9.835], [-1.996, 6.983, -9.736], [-3.932, 11.126, -9.836], [-1.956, 2.752, -7.846], [-5.914, 8.297, -7.839], [-1.975, 8.308, -7.793], [-0.001, 4.196, -7.911], [-3.936, 4.176, -7.88], [-3.942, 9.722, -7.851], [-3.936, 5.606, -5.903], [-1.964, 6.942, -5.87], [-0.01, 0.051, -5.897], [-5.902, 6.951, -5.887], [0.004, 5.604, -5.912], [1.963, 6.963, -5.891], [-3.93, 4.171, -3.931], [-1.965, 8.293, -3.931], [-3.93, 9.732, -3.931], [-5.896, 8.293, -3.931], [0.0, 4.171, -3.931], [-1.965, 2.732, -3.931], [-3.93, 5.61, -1.965], [-1.965, 6.951, -1.965], [0.0, 0.049, -1.965], [-5.896, 6.951, -1.965], [0.0, 5.61, -1.965], [1.965, 6.951, -1.965], [-3.93, 4.171, 0.0], [-1.965, 8.293, 0.0], [-3.93, 9.732, 0.0], [-5.896, 8.293, 0.0], [0.0, 4.171, 0.0], [-1.965, 2.732, 0.0], [-3.93, 5.61, 1.965], [-1.965, 6.951, 1.965], [0.0, 0.049, 1.965], [-5.896, 6.951, 1.965], [0.0, 5.61, 1.965], [1.965, 6.951, 1.965], [-3.93, 4.171, 3.931], [-1.965, 8.293, 3.931], [-3.93, 9.732, 3.931], [-5.896, 8.293, 3.931], [0.0, 4.171, 3.931], [-1.965, 2.732, 3.931], [-3.93, 5.606, 5.894], [-1.968, 6.951, 5.892], [0.004, 0.046, 5.893], [-5.894, 6.949, 5.865], [0.001, 5.611, 5.906], [1.974, 6.954, 5.9], [-3.927, 4.15, 7.846], [0.012, 4.195, 7.892], [-3.933, 9.74, 7.863], [-1.952, 2.745, 7.859], [-5.893, 8.313, 7.793], [-1.971, 8.285, 7.859], [-3.944, 5.566, 9.813], [0.027, 5.645, 9.871], [-3.928, 11.234, 9.792], [-5.877, 6.928, 9.673], [1.971, 7.019, 9.861], [-1.977, 6.928, 9.814], [-3.975, 4.212, 11.856], [-1.948, 2.856, 11.809], [-1.958, 8.322, 11.718], [0.002, 4.276, 11.901], [-3.842, 9.839, 11.779], [-5.864, 8.159, 11.913], [2.059, 7.26, 13.999], [-4.647, 6.181, 13.554], [-2.168, 7.129, 13.884], [-0.026, 5.564, 14.259], [-3.799, 11.064, 14.099], [-5.721, 9.562, 16.253], [-0.811, 3.191, 15.998], [-2.835, 8.713, 15.9], [-0.057, 6.543, 17.712], [-5.856, 6.435, 16.348], [-5.488, 9.03, 19.165], [-3.169, 6.365, 17.842], [-4.412, 11.929, 17.996], [-1.415, 9.528, 18.378], [-2.281, 3.515, 18.569], [-3.406, 10.236, 20.889], [0.845, 8.422, 21.466], [-4.933, 6.39, 20.482], [0.174, 5.29, 20.432]]}}, {"contact_face": "(112)", "contact_strains_percent": [-1.0, -5.4], "area_angstrom2": 43.7, "formula": "As14Ga23In23P12", "electron_barrier_eV": 1.27, "hole_barrier_eV": 0.54, "interface_energy_J_per_m2": 0.36, "k_mesh": [6, 4, 1], "largest_force_eV_per_angstrom": 0.072, "relaxation_settled": true, "thickest_mixed_layer_angstrom": 0.2, "contact_atoms": 23, "contact_atoms_over_3.6_angstrom_from_the_semiconductors": 14, "structure_from_the_learned_potential": {"lattice_angstrom": [[0.0, 5.561, 0.0], [-7.861, 0.0, 0.0], [-2.056, -1.297, 38.536]], "species": ["In", "In", "In", "In", "In", "As", "As", "Ga", "P", "Ga", "P", "Ga", "Ga", "Ga", "As", "As", "Ga", "P", "Ga", "P", "As", "Ga", "As", "Ga", "Ga", "P", "Ga", "P", "As", "Ga", "As", "Ga", "Ga", "P", "Ga", "P", "As", "Ga", "As", "Ga", "Ga", "P", "Ga", "P", "As", "As", "Ga", "Ga", "Ga", "P", "Ga", "P", "In", "As", "As", "In", "In", "In", "In", "In", "In", "In", "In", "In", "In", "In", "In", "In", "In", "In", "In", "In"], "cartesian_positions_angstrom": [[-3.054, 3.749, -15.105], [-5.649, 1.563, -14.66], [-0.301, 5.279, -14.476], [-2.832, 0.989, -13.515], [-5.845, 2.696, -12.006], [-0.074, 4.248, -11.96], [-3.847, 4.434, -11.952], [-2.022, 2.846, -11.665], [-5.884, 1.366, -9.804], [-0.008, 5.618, -9.902], [-1.963, 1.427, -9.77], [-3.914, 5.618, -9.822], [-5.901, 2.738, -7.864], [-1.949, 2.745, -7.81], [-7.857, 4.188, -7.902], [-3.924, 4.16, -7.872], [-3.935, 0.042, -5.904], [-5.897, 1.394, -5.899], [0.007, 0.042, -5.909], [-1.962, 1.379, -5.879], [-3.93, 4.171, -3.931], [-5.896, 2.732, -3.931], [0.0, 4.171, -3.931], [-1.965, 2.732, -3.931], [-3.93, 0.049, -1.965], [-5.896, 1.39, -1.965], [0.0, 0.049, -1.965], [-1.965, 1.39, -1.965], [-3.93, 4.171, 0.0], [-5.896, 2.732, 0.0], [0.0, 4.171, 0.0], [-1.965, 2.732, 0.0], [-3.93, 0.049, 1.965], [-5.896, 1.39, 1.965], [0.0, 0.049, 1.965], [-1.965, 1.39, 1.965], [-3.93, 4.171, 3.931], [-5.896, 2.732, 3.931], [0.0, 4.171, 3.931], [-1.965, 2.732, 3.931], [-3.932, 0.037, 5.916], [-5.898, 1.379, 5.873], [-0.007, 0.036, 5.91], [-1.971, 1.383, 5.892], [-0.01, 4.15, 7.876], [-3.932, 4.172, 7.904], [-5.892, 2.735, 7.812], [-1.981, 2.73, 7.851], [-0.017, 5.616, 9.822], [-5.907, 1.368, 9.727], [-3.934, 5.624, 9.887], [-1.969, 1.398, 9.811], [-5.961, 2.798, 11.836], [-0.052, 4.525, 11.988], [-3.936, 4.394, 12.029], [-1.961, 2.7, 12.049], [-6.882, 0.805, 13.722], [-4.211, 5.327, 14.569], [-1.8, 1.68, 14.756], [-7.018, 3.609, 15.248], [-7.313, 0.755, 16.932], [-4.439, 2.444, 16.391], [-1.959, 4.388, 16.464], [-4.66, 5.152, 18.225], [-2.184, 1.512, 18.462], [-7.393, 3.426, 18.607], [-2.26, 4.153, 20.257], [-7.671, 0.565, 20.414], [-4.871, 2.356, 20.089], [-7.84, 3.154, 22.264], [-5.091, 5.119, 21.718], [-2.453, 1.215, 22.302]]}, "structure_relaxed_in_r2scan": {"lattice_angstrom": [[0.0, 5.561, 0.0], [-7.861, 0.0, 0.0], [-1.813, -1.372, 38.734]], "species": ["In", "In", "In", "In", "In", "As", "As", "Ga", "P", "Ga", "P", "Ga", "Ga", "Ga", "As", "As", "Ga", "P", "Ga", "P", "As", "Ga", "As", "Ga", "Ga", "P", "Ga", "P", "As", "Ga", "As", "Ga", "Ga", "P", "Ga", "P", "As", "Ga", "As", "Ga", "Ga", "P", "Ga", "P", "As", "As", "Ga", "Ga", "Ga", "P", "Ga", "P", "In", "As", "As", "In", "In", "In", "In", "In", "In", "In", "In", "In", "In", "In", "In", "In", "In", "In", "In", "In"], "cartesian_positions_angstrom": [[-3.263, 3.914, -15.003], [-5.591, 1.552, -14.704], [-0.262, 5.371, -14.38], [-2.815, 1.043, -13.525], [-5.828, 2.698, -11.986], [-0.093, 4.205, -11.955], [-3.83, 4.427, -11.986], [-2.039, 2.794, -11.652], [-5.885, 1.341, -9.806], [-0.01, 5.589, -9.898], [-1.956, 1.405, -9.746], [-3.906, 5.606, -9.824], [-5.903, 2.718, -7.869], [-1.946, 2.73, -7.799], [-7.855, 4.173, -7.89], [-3.924, 4.141, -7.875], [-3.933, 0.038, -5.909], [-5.892, 1.39, -5.895], [0.013, 0.042, -5.908], [-1.959, 1.371, -5.869], [-3.93, 4.171, -3.931], [-5.896, 2.732, -3.931], [0.0, 4.171, -3.931], [-1.965, 2.732, -3.931], [-3.93, 0.049, -1.965], [-5.896, 1.39, -1.965], [0.0, 0.049, -1.965], [-1.965, 1.39, -1.965], [-3.93, 4.171, 0.0], [-5.896, 2.732, 0.0], [0.0, 4.171, 0.0], [-1.965, 2.732, 0.0], [-3.93, 0.049, 1.965], [-5.896, 1.39, 1.965], [0.0, 0.049, 1.965], [-1.965, 1.39, 1.965], [-3.93, 4.171, 3.931], [-5.896, 2.732, 3.931], [0.0, 4.171, 3.931], [-1.965, 2.732, 3.931], [-3.94, 0.047, 5.905], [-5.908, 1.382, 5.868], [-0.018, 0.047, 5.903], [-1.981, 1.389, 5.888], [-0.029, 4.157, 7.864], [-3.95, 4.18, 7.884], [-5.911, 2.748, 7.8], [-1.999, 2.74, 7.843], [-0.032, 5.615, 9.814], [-5.931, 1.374, 9.701], [-3.962, 5.629, 9.862], [-1.99, 1.392, 9.786], [-6.026, 2.784, 11.819], [-0.078, 4.548, 12.001], [-3.988, 4.371, 11.977], [-1.98, 2.73, 11.986], [-6.795, 0.795, 13.725], [-4.027, 5.515, 14.423], [-1.706, 1.775, 14.715], [-7.025, 3.652, 15.247], [-7.319, 0.75, 17.109], [-4.55, 2.43, 16.46], [-2.003, 4.391, 16.485], [-4.576, 5.19, 18.186], [-2.172, 1.597, 18.361], [-7.236, 3.441, 18.785], [-2.211, 4.168, 20.278], [-7.729, 0.566, 20.531], [-4.727, 2.256, 20.17], [-7.906, 2.971, 22.381], [-5.15, 4.982, 21.629], [-2.555, 1.099, 22.396]]}}], "notes_on_the_results": {"notes": ["in cells 1, 2, 3 and 4 the two interfaces together are rich in the semiconductor's anions, as the search could choose among a face's endings and add atoms; a real contact with fewer to draw on could have another barrier", "in 1 of its 4 cells the two crystals have mixed, so the interface isn't abrupt: the barrier there is that of the mixed layer found, and not of the contact's own crystal and face, and the interface energy includes the heat of that reaction, as far as this thin cell and short search let it go", "the search could add or remove atoms at the chemical potentials given, as if from a reservoir, and the interface energy includes what that gained; had the two crystals been their only source, with pure elements left over or the alloy's proportions shifted, the same cells would give 0.55 J/m², or less if those elements reacted in turn", "in cells 1, 2 and 3 the thin contact has sheared, changed its structure or lost its order, as most atoms in its middle have left its crystal's sites, and the interface energy includes what that gained", "the learned potential has this contact's own cell up to 4% from r²SCAN's, so its choice of cells, and the strain energy that the interface energy rests on, are less sure"]}, "run_times": ["structure search with the learned potential PET-MAD, 8 runs (72 to 151 atoms): 320 to 1,095 s each on 16 vCPUs (AMD EPYC, Intel Xeon).", "r²SCAN relaxation in our DFT code, 4 runs (72 to 147 atoms): 86 to 269 s each on 16 vCPUs (AMD EPYC, Intel Xeon).", "r²SCAN single point in our DFT code (110 atoms): 508 s on 16 vCPUs (AMD EPYC).", "r²SCAN single point in our DFT code, 3 runs (72 to 147 atoms): 99 to 145 s each on 16 vCPUs (AMD EPYC)."]}